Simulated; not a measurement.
{"formula": "La2Ni5Cu12", "space_group": "R-3m", "property": "magnetic ground state among collinear orders", "method": {"name": "r²SCAN", "program": "dft", "known_error": "On metals of V to Ni other than oxides and halides in our tests, it told rightly whether a magnet has a net moment or is an antiferromagnet in 82 of 96, made strong magnets' net moments 14% too large on average, and gave moments to 13 of 22 that have no magnetic order. Its competing phases and elements may have used any of our builds. Put on one zero, their energies agreed within 0.13 meV per atom in nine of ten, but about one magnetic run in fifty ended in another state."}, "notes": ["The moments are spins alone, and a site's is that within a sphere whose radius is about 0.4 of its atom's shortest bond.", "A label such as Ni1 counts that element's sites, in the structure's order.", "Moments that are too large can reverse the polarisation's sign, as they do in iron.", "In our tests r²SCAN made most magnetic metals' net moments too large, a few by over half. A weak moment can be several times too large, and even a large one may not be real."], "caution": "Some of these results are doubtful; see the notes after them.", "structure": {"cell": {"a": 8.505, "c": 12.346}, "sites": [["La", "6c", 0, 0, 0.3313], ["Ni", "6c", 0, 0, 0.0971], ["Ni", "9d", 0.5, 0, 0.5], ["Cu", "18f", 0.2858, 0, 0], ["Cu", "18h", 0.1642, 0.8358, 0.1767]], "relaxed_in": "r²SCAN", "starting_structure": "a calculated one from the Alexandria database"}, "values": {"magnetic_order": "ferromagnetic", "kind_of_order_is_decided_in_this_method": true, "net_moment_μB_per_formula_unit": 0.91, "magnetisation_T": 0.041, "site_moments_μB": {"Ni1": 0.34, "Ni2": 0.15}, "spin_polarisation_at_fermi_level_percent": -10, "list_of_orders": [{"order": "parallel spins (0.3 μB on only 2/5 of the Ni)", "energy_meV_per_magnetic_atom": 0}, {"order": "spins opposed in 1/3 of the Ni1–Ni1 pairs at 5.20 Å (0.2 μB on only 4/5 of the Ni)", "energy_meV_per_magnetic_atom": 4.5}, {"order": "no moments", "energy_meV_per_magnetic_atom": 8.6}]}, "ground_state": {"method": "r²SCAN", "program": "dft", "energy_above_hull_meV_per_atom": 27}, "notes_on_the_results": {"notes": ["By their coarse meshes of k-points, the list's energies can be several meV off.", "The polarisation is averaged over about 0.1 eV, and is negative since it favours the minority spin.", "DFT often gives a metal weak moments that the real one lacks, so this one's may not be real.", "This is the lowest state found from nine collinear starts. The list's distances and energies, per magnetic atom, are from rougher runs with fewer k-points, on the structure relaxed from parallel spins. With the full k-points, and relaxed only where that promised a gain, the best other state lies 4.7 meV per magnetic atom higher. The atoms that count as magnetic here are 2/5 of the Ni."]}}